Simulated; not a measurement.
{"formula": "Sc2FeSnC", "space_group": "P4/mmm", "property": "magnetic moments under pressure", "method": {"name": "r²SCAN, from cells of slightly less and more volume with the shape and atoms relaxed, at 0 K", "program": "dft", "known_error": "In our tests of r²SCAN on three strongly magnetic metals, the net moment's fall with pressure was within 12% of the measured one in two of them, but three times too small in YFe₂, and in 29 crystals whose d ln m/d ln V was 1 or more, another meta-GGA found no magnetic order in half, and typically differed by a factor of two in the rest."}, "notes": ["The values leave out spin–orbit coupling.", "The remaining notes are on the crystal's structure and ground state.", "r²SCAN puts the magnetic metals Cr, Fe and Co too low in energy beside many of their compounds, so one that has been made can seem unstable, most of all where that element is among its competing phases.", "r²SCAN can give a metal moments that are too large, or that the real one lacks, and can choose the wrong order."], "values": {"log_moment_slope_with_log_volume": 0.76, "hydrostatic_bulk_modulus_GPa": 111}, "structure": {"cell": {"a": 4.605, "c": 3.896}, "sites": [["Sc", "2e", 0, 0.5, 0.5], ["Fe", "1a", 0, 0, 0], ["Sn", "1c", 0.5, 0.5, 0], ["C", "1b", 0, 0, 0.5]], "relaxed_in": "r²SCAN", "starting_structure": "a calculated one from the Alexandria database"}, "ground_state": {"method": "r²SCAN", "program": "dft", "energy_above_hull_meV_per_atom": 60, "magnetic_order": "antiferromagnetic"}, "notes_on_the_results": {"notes": ["With 2% less and more volume (steps of 0.02 in ln V), and the shape and atoms relaxed, in the same magnetic order, the pressure changes by +2.31 and −2.14 GPa, which is a bulk modulus of 111 GPa. Each 1% of volume changes a by 0.35% and c by 0.30%.", "The integral of the spin density's size, which is 0.65 μB per atom, changes by −1.58% when squeezed and by +1.47% when stretched, so d ln m/d ln V is 0.76."]}, "run_times": {"this_property": ["r²SCAN relaxation in a fixed cell, 6 runs (10 atoms, 512 k-points, spin-polarised, 1 step): 16 to 33 s each on 16 vCPUs (Intel Xeon), summing to 2.6 min."]}}